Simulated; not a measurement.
{"formula": "C6H12N2O8S2", "space_group": "P-1", "property": "relaxed structure and formation energy", "method": {"name": "r²SCAN+rVV10", "program": "dft", "known_error": "On molecular and organic crystals with hydrogen in our tests, none with a Hubbard U, it put 14 formation energies 0.1 eV per atom below their measured enthalpies, and made volumes 5% too small, on average. Its competing phases and elements may have used any of our builds. Put on one zero, their energies agreed within 0.13 meV per atom in nine of ten, but about one magnetic run in fifty ended in another state."}, "notes": ["The hull is built from a list of measured and predicted phases of these elements, in the same method. Most of those were relaxed by a learned potential and then loosely by DFT, which in a few left the potential's cell as it was.", "The formation energy leaves out zero-point energy, which matters with so much hydrogen, and in our tests those of compounds rich in N–H bonds lay 0.06 to 0.19 eV per atom below their measured enthalpies.", "The cohesive energy is relative to free atoms, and not to free molecules.", "An organic compound can lie far above the hull and still keep, since its bonds change only over high barriers.", "The groups are judged by their atoms' distances, and leave out bonds to metals.", "A label such as C1 counts that element's sites, in the structure's order.", "The formation energy is relative to graphite, H₂ molecules, O₂ molecules, N₂ molecules and orthorhombic S₈.", "Our list of phases has no other structure of this formula, so none was compared.", "In a crystal of molecules, the gap in r²SCAN+rVV10 was typically 35 to 45% narrower than by G₀W₀ in our tests."], "values": {"formation_energy_eV_per_atom": -0.685, "energy_above_hull_meV_per_atom": 134, "cohesive_energy_eV_per_atom": 4.45, "band_gap_eV": 4.67, "gap_is_direct": true, "least_direct_gap_eV": 4.67, "density_g_per_cm3": 1.8, "volume_Å3_per_atom": 9.37, "magnetic_order": "none", "covalent_groups_of_non_metals_per_formula_unit": {"C6H10N2": 1, "HSO4": 2}, "dimensions_of_bonding": 0, "is_polar": false, "nearest_neighbours_Å": {"H–O": 1.0, "H–N": 1.03, "C–H": 1.08, "C–C": 1.38, "O–S": 1.45}, "neighbours": {"C1 and C4": "2 C at 1.38 to 1.39 Å and 1 N at 1.46 Å", "C2, C3, C5 and C6": "1 H at 1.08 Å and 2 C at 1.38 to 1.39 Å (C–C–C 118 to 121°)", "H1, H2, H3, H7, H10 and H11": "1 N at 1.03 to 1.04 Å, facing 1 O at 1.80 to 1.92 Å (N–H···O 151 to 175°)", "H4, H6, H8 and H9": "1 C at 1.08 Å", "H5 and H12": "1 O at 1.00 to 1.02 Å, facing 1 O at 1.53 to 1.63 Å (O–H···O 173 to 176°)", "O1, O2, O3, O6, O7 and O8": "1 S at 1.45 to 1.48 Å", "O4 and O5": "1 H at 1.00 to 1.02 Å and 1 S at 1.56 to 1.57 Å", "N1 and N2": "3 H at 1.03 to 1.04 Å and 1 C at 1.46 Å", "S1 and S2": "4 O at 1.45 to 1.57 Å"}, "lowest_mixture_of_other_formulas": [{"formula": "NH4HCO3", "space_group": "Pccn", "share_of_atoms": 0.667, "formation_energy_eV_per_atom": -0.965, "structure_is_from": "the Materials Project"}, {"formula": "C", "share_of_atoms": 0.117}, {"formula": "H2O", "space_group": "R-3", "share_of_atoms": 0.1, "formation_energy_eV_per_atom": -1.067, "structure_is_from": "the Materials Project"}, {"formula": "S", "share_of_atoms": 0.067}, {"formula": "CO2", "space_group": "Pa-3", "share_of_atoms": 0.05, "formation_energy_eV_per_atom": -1.384, "structure_is_from": "the Materials Project"}], "energy_above_that_mixture_meV_per_atom": 134}, "measured": ["Measured at 100 K: a = 7.130 Å, b = 8.836 Å, c = 10.349 Å, α = 65.18°, β = 87.01° and γ = 77.52° (Chemical Communications, 2006; COD 7101071). The relaxed volume is 2.6% smaller. In the measured cell, the relaxed fractional coordinates put every atom but H within 0.11 Å of its measured place, and every H within 0.28 Å. A measured place of H is often rough, above all where it was found with X-rays, which hardly see H and put it too near the atom that it is bonded to.", "Measured: volume 9.62 Å³/atom (100 K, diffraction)."], "structure": {"cell": {"a": 7.103, "b": 8.805, "c": 10.236, "alpha": 64.92, "beta": 86.34, "gamma": 76.13}, "sites": [["C", "2i", 0.2185, 0.153, 0.3046], ["C", "2i", 0.2174, 0.0087, 0.2825], ["C", "2i", 0.2458, 0.1437, 0.4407], ["C", "2i", 0.2436, 0.8519, 0.4026], ["C", "2i", 0.2719, 0.9846, 0.5586], ["C", "2i", 0.2706, 0.8372, 0.5406], ["H", "2i", 0.1026, 0.3249, 0.1018], ["H", "2i", 0.0932, 0.7163, 0.3461], ["H", "2i", 0.1314, 0.4179, 0.2086], ["H", "2i", 0.1957, 0.0178, 0.1754], ["H", "2i", 0.1962, 1.0152, 0.906], ["H", "2i", 0.248, 0.2581, 0.4552], ["H", "2i", 0.2712, 0.5879, 0.474], ["H", "2i", 0.2958, 0.9747, 0.6653], ["H", "2i", 0.2907, 0.7133, 0.6331], ["H", "2i", 0.3273, 0.3337, 0.1361], ["H", "2i", 0.322, 0.6856, 0.3018], ["H", "2i", 0.4074, 0.3596, 0.8623], ["O", "2i", 0.0247, 0.4977, 0.6747], ["O", "2i", 0.1082, 0.6861, 0.9853], ["O", "2i", 0.1429, 0.1911, 0.7572], ["O", "2i", 0.2282, 0.916, 0.0033], ["O", "2i", 0.2704, 0.3395, 0.8717], ["O", "2i", 0.3543, 0.3842, 0.6263], ["O", "2i", 0.3826, 0.623, 0.143], ["O", "2i", 0.416, 0.7442, 0.8825], ["N", "2i", 0.1936, 0.3187, 0.1794], ["N", "2i", 0.2327, 0.7012, 0.3809], ["S", "2i", 0.1957, 0.3547, 0.7254], ["S", "2i", 0.2848, 0.7342, 0.999]], "relaxed_in": "r²SCAN+rVV10", "before_relaxation": {"source": "a measured one from the Crystallography Open Database", "space_group": "P-1", "cell": {"a": 7.13, "b": 8.836, "c": 10.349, "alpha": 65.18, "beta": 87.01, "gamma": 77.52}, "sites": [["C", "2i", 0.2168, 0.1528, 0.3044], ["C", "2i", 0.2191, 0.0076, 0.2828], ["C", "2i", 0.2415, 0.1461, 0.439], ["C", "2i", 0.2452, 0.8526, 0.4023], ["C", "2i", 0.268, 0.9882, 0.5557], ["C", "2i", 0.2702, 0.8413, 0.5383], ["H", "2i", 0.1128, 0.3178, 0.1134], ["H", "2i", 0.1284, 0.7147, 0.3361], ["H", "2i", 0.1399, 0.4023, 0.2065], ["H", "2i", 0.2035, 0.0139, 0.19], ["H", "2i", 0.2128, 0.9911, 0.9188], ["H", "2i", 0.2404, 0.247, 0.4512], ["H", "2i", 0.2545, 0.6082, 0.4665], ["H", "2i", 0.2848, 0.9814, 0.6486], ["H", "2i", 0.2886, 0.7338, 0.6184], ["H", "2i", 0.3086, 0.3321, 0.1426], ["H", "2i", 0.3408, 0.6826, 0.3258], ["H", "2i", 0.4036, 0.3608, 0.8616], ["O", "2i", 0.0246, 0.4937, 0.6779], ["O", "2i", 0.1185, 0.683, 0.9782], ["O", "2i", 0.1387, 0.1919, 0.7602], ["O", "2i", 0.2254, 0.9129, 0.0018], ["O", "2i", 0.2658, 0.3424, 0.8712], ["O", "2i", 0.349, 0.3848, 0.6305], ["O", "2i", 0.3839, 0.6273, 0.136], ["O", "2i", 0.4194, 0.7548, 0.8809], ["N", "2i", 0.1922, 0.3167, 0.18], ["N", "2i", 0.2419, 0.7002, 0.3806], ["S", "2i", 0.192, 0.354, 0.7281], ["S", "2i", 0.2885, 0.7364, 0.9946]]}}, "notes_on_the_results": {"notes": ["DFT reaches this structure both by itself and after a learned potential has taken the relaxation's first steps. No distortion of lower symmetry was looked for, except any that an order of spins or orbitals brings, so the crystal may be unstable against one.", "The strongest bonds, judged by their lengths, form separate C₆H₁₀N₂ and HSO₄ groups, and the shortest contact between those is H–O at 1.53 Å. That joins two of one kind of part, and not parts of different kinds. Between atoms other than H it is O–O at 2.55 Å.", "The relaxed crystal is itself among the listed phases, and the Materials Project or the COD lists a sample in its space group.", "No moments survive from a start with parallel spins.", "The band gap is direct, at the zone-boundary point k = (0.5, 0.5, 0.5). Here k is in the reciprocal axes of the conventional cell."]}, "run_times": {"relaxation_and_ground_state": ["The learned potential PET-MAD, first guess at the structure, which DFT may not use (60 atoms): 64 s on 4 vCPUs (AMD EPYC).", "r²SCAN+rVV10 single point, 2 runs (60 atoms, 24 k-points, spin-polarised): 13 to 24 s each on 16 vCPUs.", "r²SCAN+rVV10 relaxation, 4 runs (60 atoms): from 12 s (12 k-points, 9 steps) to 26 s (24 k-points, 13 steps) on 16 vCPUs (AMD EPYC), summing to 72 s.", "r²SCAN+rVV10 single point with band energies, 2 runs (60 atoms, 24 k-points): 38 s (bands at 24 k-points) and 41 s (bands at 93 k-points) on 16 vCPUs (Intel Xeon).", "Together these used 54 vCPU-minutes."]}}